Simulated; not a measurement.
{"formula": "ZrNiAl4", "space_group": "Cmcm", "property": "optical response and colour of a metal", "method": {"name": "r²SCAN", "program": "dft", "known_error": "In our tests on 21 metals, its reflectance near 633 nm missed the measured one by 4 percentage points in the median, but by 19 to 28 in copper, TiN and AuAl₂, and in an earlier test by 38 in VN."}, "notes": ["The spectrum is that of independent particles, without local fields or spin–orbit coupling. The free electrons' damping isn't calculated, but taken as 0.1 eV. The transitions between bands are smeared by 0.1 eV, and their lifetimes, which would smooth peaks and dips, are left out.", "A reflectance is a flat surface's at normal incidence, and the colour is that of its mirror reflection in daylight. They and ε are means over polarisations. The film is free-standing and has that mean ε, and the sunlight is AM1.5G. The sphere is far smaller than the wavelength, and a value for a range is a mean over photon energy. The dip is the lowest clear local minimum from 390 to 750 nm, and its place is only rough.", "The lowest plasmon is taken as the first energy at which ε₁ rises through zero with an ε₂ under 2, or under 5 if that zero is sharp. The strongest peak of energy loss can lie far higher. Over 8 eV ε₁ often grazes zero, so the plasmon can be many eV wide, and another zero could have counted. Its energy hasn't been tested against measurement."], "values": {"unscreened_plasma_energy_of_free_electrons_eV": 3.25, "least_unscreened_plasma_energy_over_polarisations_eV": 3.01, "polarisation_of_plasmon_and_onset": "along a", "lowest_plasmon_eV": 16.67, "interband_onset_eV": null, "reflectance_percent": {"450 nm": 57, "550 nm": 59, "633 nm": 55, "650 nm": 55}, "permittivity_at_633_nm": {"ε1": 6.9, "ε2": 27}, "dip_in_reflectance": {"wavelength_nm": 660, "reflectance_percent": 55}, "interband_ε2": {"0.5 eV": 55, "0.75 eV": 52, "1 eV": 42, "1.25 eV": 33, "1.5 eV": 29, "2 eV": 28, "3 eV": 19, "5 eV": 11}, "colour_CIELAB": {"L*": 81, "a*": -3, "b*": 1, "C*": 3}, "sunlight_absorbed_by_an_opaque_piece_percent": 41, "daylight_through_a_10_nm_film_percent": 15, "width_of_hyperbolic_range_eV": 0.0, "absorption_of_a_small_sphere_in_water_um2_per_um3": {"400 to 700 nm": 11, "700 to 1350 nm": 4.3}, "mean_interband_ε2_from_800_to_2500_nm": 41}, "structure": {"cell": {"a": 3.95, "b": 14.875, "c": 6.457}, "sites": [["Zr", "4c", 0, 0.3835, 0.25], ["Ni", "4c", 0, 0.728, 0.25], ["Al", "4a", 0, 0, 0], ["Al", "4c", 0, 0.5744, 0.25], ["Al", "8f", 0, 0.1863, 0.0506]], "relaxed_in": "r²SCAN", "starting_structure": "a calculated one from the Alexandria database"}, "ground_state": {"method": "r²SCAN", "program": "dft", "energy_above_hull_meV_per_atom": 76, "magnetic_order": "none"}, "notes_on_the_results": {"notes": ["The free electrons' plasma energy is 3.25 eV (3.4 along a, 3.3 along b and 3.0 along c). The plasmon is given for light polarised along a, where the crystal conducts best. That polarisation's ε₁ first rises through zero at 1.15 eV, but with an ε₂ of 31 that is too damped to count as a plasmon. The lowest zero that is sharp, or has little loss, is the plasmon at 16.67 eV.", "For light polarised along a, the ε₂ of the transitions between bands is already over 1 at 0.3 eV, the lowest energy that is looked at, so no onset is given. A clear window, in which it stays under 1 just above the plasmon, is looked for only where the plasmon lies under 5 eV.", "At 633 nm, depending on the polarisation, it reflects 55% along a, 54% along b and 57% along c, a contrast of 3 points.", "The absorption of a small sphere of it in water has no strong, clear peak between 0.5 and 5 eV, but rises to 48 μm² per μm³ by 5 eV. The sphere's plasmon needs ε₁ near −3.5 and a small ε₂.", "From 2.24 eV to 3.19 eV, ε₁ is negative for one polarisation and positive for another, and that is the widest of several such stretches. But to count as hyperbolic it has to be larger in size than ε₂ in both, and no such range is 0.05 eV wide. Within that stretch it comes nearest at 2.80 eV, where ε is −2.7 + 22i along a, 3.3 + 19i along b and −8.2 + 22i along c."]}, "run_times": {"this_property": ["r²SCAN single point with independent-particle optics (12 atoms, 360 k-points, 180-point k-mesh for the optics, 122 bands, k·p interpolation between the k-points): 1.8 min on 4 vCPUs (AMD EPYC)."]}}